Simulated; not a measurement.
{"formula": "K2Ag2ThTe4", "space_group": "C2/m", "property": "electric field gradients and quadrupole couplings", "method": {"name": "r²SCAN+rVV10", "program": "dft", "known_error": "In our tests on 74 crystals, 83 quadrupole couplings of various elements lay typically 10% from the measured ones, and within 25% four times in five, though small ones can be far off."}, "notes": ["The gradients are for atoms at rest. Vzz is the tensor's principal value of largest size. A coupling is the size of eQVzz/h, for the isotope's tabulated quadrupole moment Q (Stone, IAEA, INDC(NDS)-0833, 2021). A site's number counts its element's sites in the structure's order.", "Spin–orbit coupling is left out, which can move the gradients at and beside Th and Te. In our tests it moved some heavy elements' by next to nothing, and Bi's in Bi₂Se₃ by over half.", "We haven't compared a gradient at Th with measurement, so the known error doesn't cover it.", "The remaining notes are on the crystal's structure and ground state.", "r²SCAN+rVV10 puts Cu's and Ag's filled d levels too high, so such a compound's gap is typically 0.6 to 1.1 eV too narrow, and can close."], "caution": "Some of these results are doubtful; see the notes after them.", "structure": {"cell": {"a": 16.289, "b": 4.507, "c": 8.445, "beta": 110.47}, "sites": [["K", "4i", 0.1345, 0, 0.5722], ["Ag", "4i", 0.3143, 0, 0.007], ["Th", "2a", 0, 0, 0], ["Te", "4i", 0.2012, 0, 0.2083], ["Te", "4i", 0.4859, 0, 0.2498]], "relaxed_in": "r²SCAN+rVV10", "starting_structure": "a calculated one from the Alexandria database"}, "values": {"sites": {"K": {"Vzz_1e21_V_per_m2": -0.31, "asymmetry": 0.53, "Vzz_axis": "towards a neighbouring Ag", "isotope": "39K", "quadrupole_coupling_size_MHz": 0.45, "highest_NQR_line_MHz": 0.235}, "Ag": {"Vzz_1e21_V_per_m2": 1.86, "asymmetry": 0.47}, "Th": {"Vzz_1e21_V_per_m2": 11.5, "asymmetry": 0.89, "isotope": "229Th", "quadrupole_coupling_size_MHz": 867, "highest_NQR_line_MHz": 233}, "Te1": {"Vzz_1e21_V_per_m2": -16.7, "asymmetry": 0.86}, "Te2": {"Vzz_1e21_V_per_m2": 11.4, "asymmetry": 0.37}}}, "ground_state": {"method": "r²SCAN+rVV10", "program": "dft", "energy_above_hull_meV_per_atom": 0, "magnetic_order": "none"}, "notes_on_the_results": {"notes": ["Where the asymmetry is near 1, Vzz's sign and axis say little."]}, "run_times": {"this_property": ["r²SCAN+rVV10 single point with electric field gradients (9 atoms, 144 k-points): 28 s on 4 vCPUs (Intel Xeon)."]}}